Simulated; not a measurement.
{"formula": "BaSrGe", "space_group": "P4/nmm", "property": "spin–orbit splittings at the band edges", "method": {"name": "r²SCAN with spin–orbit coupling", "program": "dft", "known_error": "In our tests on 11 semiconductors with no atom heavier than tellurium, r²SCAN's split-off energies were typically 5% under the measured ones (in Carrier and Wei, arXiv:cond-mat/0403409), while its gaps are usually too narrow, and its spin splittings have had only one test against measurement (Sakano et al., arXiv:1205.3005)."}, "notes": ["The bands, and so the gap, were made self-consistent with spin–orbit coupling, with no atom moved.", "The crystal has an inversion, which with time reversal keeps every level twofold, so no band's spins are split."], "caution": "The crystal's structure or ground state is in some doubt; see the notes after the results.", "structure": {"origin_choice": 2, "cell": {"a": 5.279, "c": 8.106}, "sites": [["Ba", "2c", 0.25, 0.25, 0.3736], ["Sr", "2a", 0.75, 0.25, 0], ["Ge", "2c", 0.25, 0.25, 0.7723]], "relaxed_in": "r²SCAN", "starting_structure": "a calculated one, made by putting other elements into a structure from the Materials Project or the Crystallography Open Database and relaxing it with the learned potential PET-OMat"}, "values": {"r²SCAN_gap_without_the_coupling_eV": 0.1, "r²SCAN_gap_with_the_coupling_eV": 0.05, "valence_top_at": "Γ", "conduction_bottom_at": "Γ", "valence_spin_splitting_meV": 0, "valence_spin_splitting_coefficient_α_eV_Å": 0, "conduction_spin_splitting_meV": 0, "conduction_spin_splitting_coefficient_α_eV_Å": 0}, "ground_state": {"method": "r²SCAN", "program": "dft", "energy_above_hull_meV_per_atom": 35, "magnetic_order": "none"}, "notes_on_the_results": {"notes": ["Without the coupling, neither edge is a threefold level that lies clear of the other bands, so no split-off energy is given.", "The remaining notes are on the crystal's structure and ground state.", "The crystal lies 35 meV per atom above another structure of this formula, one built by analogy with a form of BaCaGe, in space group Pnma.", "In r²SCAN, a gap as narrow as this crystal's is often half the real one, or less."]}, "run_times": {"this_property": ["r²SCAN+SOC single point with band energies (6 atoms, 128 k-points, with a search for the band edges over many further k-points): 9 s on 16 vCPUs (AMD EPYC)."]}}